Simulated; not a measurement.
{"title": "Selective deposition: RuO₄ [ruthenium tetroxide] on a layer of the inhibitor thiophene on bare Cu(111)", "layer": {"each_molecule_binds_by": "thiophene → C₄H₃S* + ½ H₂", "molecules_in_the_full_cell": 7, "molecules_per_nm2": 4.7, "note": "The layer is taken as given here, whether or not it would form and last at a process's temperature."}, "notation": "A star marks what is bound to the surface, and an inhibitor's group is written as its formula in square brackets.", "series": [{"series": "Selective deposition: RuO₄ [ruthenium tetroxide] on a layer of thiophene on each surface", "what_changes": "the surface"}, {"series": "Selective deposition: each precursor on a layer of thiophene on bare Cu(111)", "what_changes": "the precursor"}, {"series": "Selective deposition: RuO₄ [ruthenium tetroxide] on a layer of each inhibitor on bare Cu(111)", "what_changes": "the inhibitor"}], "method": {"slab": "The slab was cut from the bulk crystal, with 4 atomic layers. The lowest 2 are held at the bulk's places. Its pattern was then repeated in a wider cell. Learned potentials proposed the layer's packing. For this record DFT relaxed all but the 54 held atoms of the slab's 164 (Cu₁₀₈C₂₈H₂₁S₇), in a periodic cell of 13.08 by 13.08 Å at 120° (1.48 nm²) that is 27.5 Å high. Those atoms and that height are the full layer's.", "dft": "Plane-wave PAW DFT, with a cutoff of 540 eV (around which the plane waves fade out), a 2×2 mesh of k-points shifted from Γ by 0.5 and 0.5 of a step, Gaussian smearing of 0.2 eV and a dipole correction. Each gas is one molecule in a box, at the same cutoff. Structures were converged on r²SCAN+rVV10's own forces, to 0.05 eV/Å, or at worst 0.1, unless a doubt says otherwise, by our optimiser, in which a learned potential only chooses the next point. Each energy is then a single point with a search for lower electronic states, magnetic ones included. The values in optB88-vdW and rev-vdW-DF2 are such single points on r²SCAN+rVV10's structures, and not those methods' own minima or saddles.", "search": "The structures were proposed by the potential PET-MAD (PET-MAD-S 1.6, learned from r²SCAN without spin), with D3(BJ) added. For binding, the whole precursor was dropped on the layer from up to 32 starts, and the lowest were briefly annealed with the layer. A reaction's own start counts as bound too, unless the potential's way in to it has a hump that would hinder it. A lower start behind such a hump is noted, or listed as a reaction if it binds by over 1.8 eV. Each search's energies count from the lowest, in DFT, of a few forms of the layer alone, among them any lower one that it had itself made. These reactions were searched, unless a note says otherwise: the sort that is fastest on the clean face and up to two others, at the roomiest places that the layer leaves, and the likeliest of a few sorts of attack on the inhibitor. For each, the precursor was lowered into the layer from up to 32 starts, held with its bonds half made, and annealed. The lowest structures were climbed to saddles, or scanned along those bonds. Where the top was low, the precursor was also drawn back out by stages, to look for a higher point on its way in. DFT then converged the best path's top and its products, but didn't follow the path between them. A saddle has a negative curvature in DFT along the reacting bonds, and may have soft unstable motions besides. Where none was reached, the top is a structure that springs held, without the springs' energy, which can lie above or below the true saddle. Where the way in has a top too, the values are for the one whose free energy at 500 K is estimated to be higher, and each rate takes whichever is higher by its own method and temperature. A second learned potential also annealed some of the best structures, and its structure is used where DFT found that clearly lower. A lower pose or path, or another reaction altogether, may exist.", "states": "All of these are r²SCAN+rVV10's, unless a key names another method. An atom's number is its place in the cell, and a bonded neighbour is any atom within about 1.3 times the sum of the covalent radii, which at a saddle can be a mere contact. Energies count from the surface before the step, with any arriving gas far away. Atoms' moments are Hirshfeld's. The dipole is the whole cell's, and is positive where its positive end is on top. The room above a site is the mean distance to the inhibitors' nearest heavy atom from points 1.5, 3 and 4.5 Å above it, each counted up to 6 Å. Positions are those of the precursor and the atoms that hold it, with the vacuum along +z.", "rates": "Rates are by transition-state theory, from each named method's energies on r²SCAN+rVV10's structures, with a value for each temperature. The spread is the range of the methods' logarithms. rev-vdW-DF2 and optB88-vdW are close kin, so their agreement shows little. Gases are ideal, with their translation, rigid rotation, symmetry number and spin. Estimated vibrations come from a rule of ours, which turns a gas's rigid motions into soft vibrations and is fitted to calculated ones, so their prefactors are only typical ones. On 919 calculated states, most of them outside that fit, it misses the free energy's thermal part by 12% on average (about 13-fold in a rate at 280 °C), and by far more with bulky ligands, so it's shifted to match a like calculated state where there is one. Every site is taken to cover 0.2 nm², to match the calculated one, to ignore its neighbours and to trap each molecule that strikes it while it's empty. Desorption follows from that by detailed balance. “At once” marks a constant over kT/h, about 10¹³ s⁻¹, where this theory fails and no spread is given. A reaction's rate is how fast an unreacted site is converted for good, if that were its only reaction. A product can fall back until its by-product leaves, or until a further step uses it up, which is assumed to take a second. Only the time that a site spends unreacted is counted, so a rate can exceed that step's. The rate includes the wait for a molecule, so it can't exceed the collisions, and methods that all reach that limit may still differ on the barrier. Tunnelling, other conformers and a weakly bound molecule's free gliding are left out, so the spread isn't the whole error. These are single steps on an ideal face, and not rates of growth."}, "known_errors": ["This method's transition states missed our check against measurements: r²SCAN+rVV10 put 18 of 19, mostly of small molecules on silicon and metals, lower against the gas than experiments do, and was off by 0.38 eV on average (76% of their mean size, or 3.7 decades in a rate at 250 °C), and rev-vdW-DF2 by 0.30 eV (59%). A second check judged r²SCAN+rVV10's mean errors by pass marks that we fixed beforehand. Its measurements are mostly of small molecules, and its desorptions mostly of weakly bound ones, near 200 K. The 55 free-energy barriers to desorption from metals were 22% off, mostly too high, which passes, but is no better than guessing one value for all (rev-vdW-DF2 was 30% off, mostly too low, and misses). Without Au and Ag r²SCAN+rVV10's error is 32%, which would miss. The 31 on bare oxides and graphite were 18% off, which passes (rev-vdW-DF2 was 29% off, and misses). The 20 prefactors of desorption were 1.5 decades off, mostly too high, which only just passes, but is no better than guessing one value for all. The 16 free-energy barriers to a first reaction on metals were 26% off, mostly too low, which misses (rev-vdW-DF2 was 26% off, mostly too low, and misses). The 14 free-energy barriers to a layer's decomposition on metals were 51% off, mostly too high, which misses, and is no better than guessing one value for all (rev-vdW-DF2 was 50% off, and misses). The worst was four times too high, in a perfect layer that left its fragments no free site, and 3 more layers gave no value. The 10 chances that a precursor reacts at a collision were 4.2 decades off, too high in 8, which misses, and is no better than guessing one value for all (rev-vdW-DF2 was 4.0 decades off, too high in 8, and misses). About half of those references are our estimates from the dose that saturates a face, whereas the calculation is for its best site. The 12 chances that H₂ or CH₄ reacts at a collision with a metal were 1.6 decades off, too high in 12, which passes (rev-vdW-DF2 was 1.0 decades off, too high in 10, and passes). The 43 full layers' densities were 27% off, which misses. On metals the outcome was right for 42 of 43 molecules that react on heating, and 18 of 27 that leave whole, which misses. Another 5 of its slowest cases hadn't ended. No rate was checked for a precursor of Mo, Ru or Hf, on a native oxide, or for any precursor on a layer.", "The layer is one packing in a small periodic cell, on an ideal slab, and a missing molecule repeats in every cell. A real layer has a range of gaps, and boundaries and dirt, and can spread aside to make room. A co-reactant can also change it, as by hydrolysing a silane's remaining ligands. So these numbers don't say whether a real film grows. No barrier in a layer has been checked against a measurement.", "Forty cases on layers were searched again, from another seed and with twice the effort. In r²SCAN+rVV10, 76 bound states moved by 0.06 eV on average (5% of the binding), and three were lower by 0.2 to 0.9 eV. 126 reactions' tops moved by 0.15 eV (13% of their mean distance from the gas's level): 12 were lower by 0.2 to 1.3 eV, and 14 higher by 0.2 to 1.0. So the fastest rate at 250 °C moved over a hundredfold on 17 of 75 faces. Both searches share their potentials and their rules for sites, and can miss the same path.", "Outside the rates, energies are electronic ones, extrapolated to no smearing, with no zero-point, thermal or entropy terms and no spin–orbit coupling. They hold for this slab and coverage, and the slab's size wasn't varied for this case.", "These are calculated steps on ideal slabs, and no forecast of whether or where a film grows, even where the methods agree. A rule that we built on such steps called 22 of 50 published cases of selective deposition rightly (44%), where always saying “no selectivity” gets 25."], "on_the_full_layer": {"the_layer_alone": {"room_above_the_roomiest_site_Å": 2.2, "work_function_eV": 3.19, "dipole_e_Å": 1.43}, "binding": {"doubts": ["Some of these results are doubtful; see the notes after them."], "value": {"quantity": "adsorption energy of the whole precursor, which is negative where it binds", "eV": {"r²SCAN+rVV10": -1.01, "optB88-vdW": -0.95, "rev-vdW-DF2": -0.84}, "agreement": "The slab's 3 methods with dispersion agree on the sign, and span 0.17 eV, or 17% of r²SCAN+rVV10's value."}, "held_by": "the charge that it has traded with the surface, with no bond or hydrogen bond, going by distances", "shortest_distances_Å": {"its O to an inhibitor's H": 2.25}, "height_of_its_Ru_above_the_undisturbed_layer's_highest_heavy_atom_Å": 2.5, "bader_charge_of_the_bound_molecule_e": -0.57, "notes_on_the_results": {"doubts": ["The whole precursor binds more strongly once it has entered between the inhibitors, which is listed as a reaction.", "The bound precursor is partly or wholly an ion, with no bond to the face or the layer. Such ions repel, so this binding holds only for about one to a cell, and doesn't show that they would fill the sites. No hybrid checked that transfer of charge, which semilocal functionals tend to overstate."]}}, "reactions": [{"sort": "scission of its Ru–O bond", "equation": "RuO₄ → RuO₃* + O*", "outcome": "Its products didn't keep their bonds as DFT relaxed them."}, {"sort": "an attack at a C–H bond of the inhibitor's, whose carbon is bonded to C and S", "equation": "[C₄H₂S]H* + RuO₄ → [C₄H₂S]ORuO₂(OH)*", "outcome": "DFT converged a saddle, which in the learned potential leads from the whole precursor to the products. On the way in between the inhibitors, the potential found no hump that lay above both its own top of the reaction and a level 1.1 eV under the gas.", "values": [{"quantity": "energy of the saddle, from the layer and the gas apart", "eV": {"r²SCAN+rVV10": -0.31, "optB88-vdW": -0.26, "rev-vdW-DF2": -0.18}, "agreement": "The slab's 3 methods with dispersion agree on the sign, and span 0.13 eV, or 42% of r²SCAN+rVV10's value."}, {"quantity": "barrier, from the bound precursor to the saddle", "eV": {"r²SCAN+rVV10": 0.71, "optB88-vdW": 0.69, "rev-vdW-DF2": 0.66}, "agreement": "The slab's 3 methods with dispersion span 0.05 eV, or 7% of r²SCAN+rVV10's value."}, {"quantity": "reaction energy with all the products on the surface, from the layer and the gas apart", "eV": {"r²SCAN+rVV10": -2.12, "optB88-vdW": -1.75, "rev-vdW-DF2": -1.66}, "agreement": "The slab's 3 methods with dispersion agree on the sign, and span 0.46 eV, or 22% of r²SCAN+rVV10's value."}], "states": [{"state": "the reaction's top", "energy_eV": -0.31, "lengths_Å": {"H116–O166": 1.79, "C113–O167": 1.75, "C113–H116": 1.11}, "height_of_its_Ru_above_the_undisturbed_layer's_highest_heavy_atom_Å": 2.4, "bonded_neighbours_Å": {"C113": "H116 1.11, C109 1.42, O167 1.75, S112 1.76", "H116": "C113 1.11", "O166": "Ru165 1.75", "O167": "C113 1.75, Ru165 1.80"}, "bader_charges_e": {"C113": -0.03, "H116": 0.18, "O166": -0.78, "O167": -0.74}, "moments_muB": {"cell": 0.59, "C113": 0.0, "H116": 0.0, "O166": 0.12, "O167": 0.0}, "work_function_eV": 4.76, "dipole_e_Å": 0.14}, {"state": "the products on the surface", "energy_eV": -2.12, "lengths_Å": {"H116–O166": 0.97, "C113–O167": 1.31, "C113–H116": 3.49}, "height_of_its_Ru_above_the_undisturbed_layer's_highest_heavy_atom_Å": 2.3, "bonded_neighbours_Å": {"C113": "O167 1.31, C109 1.38, S112 1.75", "H116": "O166 0.97", "O166": "H116 0.97, Ru165 1.90", "O167": "C113 1.31, Ru165 1.95"}, "bader_charges_e": {"C113": 0.52, "H116": 0.55, "O166": -1.0, "O167": -1.11}, "moments_muB": {"cell": 0.6, "C113": 0.0, "H116": 0.0, "O166": -0.01, "O167": -0.01}, "work_function_eV": 4.73, "dipole_e_Å": 0.17}]}, {"sort": "the whole precursor's entry between the inhibitors, to bind there", "equation": "RuO₄ → RuO₄*, between the inhibitors"}], "rates": {"celsius": [150, 250, 350], "gas_pressure_Pa": 10, "log10_collisions_with_a_site_per_second": [4.3, 4.3, 4.2], "the_whole_molecule": {"vibrations": "estimated", "entropy_of_adsorption_J_per_mol_K_at_250_C_and_1_bar": -141, "desorption": {"log10_prefactor_per_second_at_250_C": 15.4, "arrhenius_activation_energy_eV_at_250_C": {"r²SCAN+rVV10": 0.9, "rev-vdW-DF2": 0.72, "optB88-vdW": 0.84}, "log10_rate_constant_per_second": {"r²SCAN+rVV10": [4.7, 6.7, 8.1], "rev-vdW-DF2": [6.8, 8.4, 9.5], "optB88-vdW": [5.4, 7.3, 8.6], "spread": [2.1, 1.7, 1.4]}}, "log10_share_of_sites_taken_if_it_did_not_react": {"r²SCAN+rVV10": [-0.5, -2.5, -3.9], "rev-vdW-DF2": [-2.5, -4.2, -5.3], "optB88-vdW": [-1.1, -3.1, -4.4], "spread": [2.0, 1.7, 1.4]}}, "reactions": [{"equation": "[C₄H₂S]H* + RuO₄ → [C₄H₂S]ORuO₂(OH)*, where the inhibitor's group is in square brackets", "vibrations": "estimated", "over_its_transition_state_from_the_bound_molecule": {"log10_prefactor_per_second_at_250_C": 11.6, "log10_rate_constant_per_second": {"r²SCAN+rVV10": [3.8, 5.3, 6.3], "rev-vdW-DF2": [4.4, 5.8, 6.7], "optB88-vdW": [4.0, 5.4, 6.4], "spread": [0.6, 0.5, 0.4]}}, "log10_rate_per_site_per_second_if_it_were_the_only_reaction": {"r²SCAN+rVV10": [3.3, 2.8, 2.4], "rev-vdW-DF2": [1.9, 1.6, 0.5], "optB88-vdW": [2.8, 2.3, 1.2], "spread": [1.4, 1.2, 1.9]}}, {"equation": "RuO₄ → RuO₄*, between the inhibitors"}]}}, "on_the_layer_with_one_molecule_missing": {"the_layer_alone": {"room_above_the_roomiest_site_Å": 2.9, "work_function_eV": 3.3, "dipole_e_Å": 1.34}, "binding": {"value": {"quantity": "adsorption energy of the whole precursor, which is negative where it binds", "eV": {"r²SCAN+rVV10": -3.7, "optB88-vdW": -2.75, "rev-vdW-DF2": -2.6}, "agreement": "The slab's 3 methods with dispersion agree on the sign, and span 1.10 eV, or 30% of r²SCAN+rVV10's value."}, "held_by": "bonding of its O to the face's Cu and bonding of its Ru to the face's Cu", "shortest_distances_Å": {"its O to the face's Cu": 1.93}, "height_of_its_Ru_above_the_undisturbed_layer's_highest_heavy_atom_Å": -1.7, "bader_charge_of_the_bound_molecule_e": -2.12}, "reactions": [{"sort": "scission of its Ru–O bond", "equation": "RuO₄ → RuO₃* + O*", "outcome": "Its products didn't keep their bonds as DFT relaxed them."}], "not_searched": ["No further reaction was searched, since in the learned potential the precursor reacts freely with the face itself."], "note_on_the_rates": "The bound precursor hardly leaves at these temperatures, so its metal is taken up however slowly it then reacts.", "rates": {"celsius": [150, 250, 350], "gas_pressure_Pa": 10, "log10_collisions_with_a_site_per_second": [4.3, 4.3, 4.2], "the_whole_molecule": {"vibrations": "estimated", "entropy_of_adsorption_J_per_mol_K_at_250_C_and_1_bar": -172, "desorption": {"log10_prefactor_per_second_at_250_C": 17.0, "arrhenius_activation_energy_eV_at_250_C": {"r²SCAN+rVV10": 3.68, "rev-vdW-DF2": 2.58, "optB88-vdW": 2.74}, "log10_rate_constant_per_second": {"r²SCAN+rVV10": [-26.9, -18.5, -12.8], "rev-vdW-DF2": [-13.8, -7.9, -3.9], "optB88-vdW": [-15.6, -9.4, -5.1], "spread": [13.1, 10.6, 8.9]}}, "log10_share_of_sites_taken_if_it_did_not_react": {"r²SCAN+rVV10": [0.0, 0.0, 0.0], "rev-vdW-DF2": [0.0, 0.0, 0.0], "optB88-vdW": [0.0, 0.0, 0.0], "spread": [0.0, 0.0, 0.0]}}}, "notes_on_the_results": {"doubts": ["No reaction with lasting products was found, which doesn't show that there is none."]}}, "run_times": ["annealing of the layer with the learned potential PET-MAD and D3(BJ), 2 runs (156 to 164 atoms): 727 to 735 s each on 16 vCPUs (AMD EPYC).", "search for the precursor's poses on the layer with the learned potential PET-MAD and D3(BJ), 2 runs (161 to 169 atoms): 1,284 to 1,637 s each on 16 vCPUs (AMD EPYC).", "search for the precursor's reaction in the layer with the learned potential PET-MAD and D3(BJ), 3 runs (161 to 169 atoms): 2,926 to 4,671 s each on 16 vCPUs (AMD EPYC, Intel Xeon).", "r²SCAN+rVV10 relaxation of a molecule in the DFT code, with the learned potential PET-MAD choosing the steps (5 atoms): 27 s on 8 vCPUs (AMD EPYC).", "r²SCAN+rVV10 single point of a molecule in the DFT code, with a search for lower electronic states (5 atoms): 35 s on 8 vCPUs (AMD EPYC).", "r²SCAN+rVV10 relaxation, with the learned potential PET-MAD choosing the steps, 11 runs (156 to 169 atoms): 182 to 2,559 s each on 16 vCPUs (AMD EPYC, Intel Xeon).", "anneals by molecular dynamics, and relaxations with a learned potential, and not DFT, 4 runs (161 to 169 atoms): 154 to 173 s each on one shared H100.", "r²SCAN+rVV10 single point, with a search for lower electronic states, 8 runs (156 to 169 atoms): 1,070 to 11,429 s each on 16 vCPUs (AMD EPYC, Intel Xeon).", "r²SCAN+rVV10 held relaxation, with the learned potential PET-MAD choosing the steps (169 atoms): 1,031 s on 16 vCPUs (AMD EPYC).", "r²SCAN+rVV10 held relaxation, with the learned potential PET-MAD choosing the steps (169 atoms): 1,542 s on 32 vCPUs (AMD EPYC).", "r²SCAN+rVV10 single point, with a search for lower electronic states, 3 runs (169 atoms): 807 to 1,435 s each on 32 vCPUs (AMD EPYC, Intel Xeon).", "r²SCAN+rVV10 search for a saddle in the DFT code, with the learned potential PET-MAD choosing the steps, 2 runs (169 atoms): 1,525 to 1,975 s each on 16 vCPUs (Intel Xeon).", "r²SCAN+rVV10 search for a saddle in the DFT code, with the learned potential PET-MAD choosing the steps (169 atoms): 1,883 s on 32 vCPUs (Intel Xeon).", "r²SCAN+rVV10 relaxation, with the learned potential PET-MAD choosing the steps (169 atoms): 1,002 s on 32 vCPUs (AMD EPYC).", "rev-vdW-DF2 single point, with a search for lower electronic states, 4 runs (156 to 169 atoms): 651 to 2,355 s each on 16 vCPUs (AMD EPYC, Intel Xeon).", "optB88-vdW single point, with a search for lower electronic states, 4 runs (156 to 169 atoms): 877 to 1,149 s each on 16 vCPUs (AMD EPYC, Intel Xeon).", "rev-vdW-DF2 single point of a molecule in the DFT code, with a search for lower electronic states (5 atoms): 14 s on 8 vCPUs (AMD EPYC).", "optB88-vdW single point of a molecule in the DFT code, with a search for lower electronic states (5 atoms): 13 s on 8 vCPUs (AMD EPYC).", "rev-vdW-DF2 single point, with a search for lower electronic states, 4 runs (169 atoms): 789 to 1,773 s each on 32 vCPUs (Intel Xeon).", "optB88-vdW single point, with a search for lower electronic states, 4 runs (169 atoms): 494 to 1,238 s each on 32 vCPUs (AMD EPYC, Intel Xeon)."]}